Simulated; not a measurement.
{"formula": "CaSbF5", "space_group": "Cc", "property": "electronic permittivity and Born charges", "method": {"name": "HSE06 perturbation theory, with the ions held, on the structure from r²SCAN", "program": "dft", "known_error": "In our tests of HSE06 on 19 crystals without moments, the electronic permittivity was typically 2% from the measured one, and at worst 35% too low."}, "notes": ["The indices and the reflectance, at normal incidence, hold well below the gap and above the vibrations, and the polarisability is by Clausius and Mossotti's relation. A single permittivity is a mean over directions, and the single index and the reflectance follow from the mean electronic permittivity. The principal indices are listed lowest first, and the birefringence is their spread.", "Tensors have x along a and y in the plane of a and b, and a Born tensor is that of the atom at its site's listed position, with a row for each direction of the field. An element's sites are numbered in the structure's order.", "The structure's stability wasn't tested in HSE06.", "The values leave out spin–orbit coupling.", "The remaining notes are on the crystal's structure and ground state.", "The gap of a halide in r²SCAN is typically 25 to 35% too narrow, by our tests."], "structure": {"cell": {"a": 8.474, "b": 6.853, "c": 8.443, "beta": 108.54}, "sites": [["Ca", "4a", 0, 0.004, 0], ["Sb", "4a", 0.013, 0.4553, 0.7748], ["F", "4a", 0.0238, 0.1218, 0.7555], ["F", "4a", 0.2315, 0.4982, 0.9798], ["F", "4a", 0.2614, 0.0775, 0.1513], ["F", "4a", 0.4438, 0.1604, 0.4586], ["F", "4a", 0.4496, 0.2149, 0.8578]], "relaxed_in": "r²SCAN", "starting_structure": "a calculated one from the Materials Project"}, "values": {"electronic_permittivity": 2.27, "refractive_index": 1.51, "principal_refractive_indices": [1.473, 1.52, 1.53], "birefringence": 0.056, "reflectance_below_the_gap": 0.041, "electronic_polarisability_Å3_per_formula_unit": 8.27, "electronic_permittivity_tensor": [[2.23, 0, 0.08], [0, 2.31, 0], [0.08, 0, 2.28]], "born_charges_e": [{"site": "Ca", "mean": 2.52, "tensor": [[2.54, 0.21, 0.08], [0.23, 2.61, -0.28], [0.24, -0.16, 2.42]]}, {"site": "Sb", "mean": 3.61, "tensor": [[3.44, 0.04, 0.55], [-0.11, 3.63, 0.15], [0.44, 0.19, 3.76]]}, {"site": "F1", "mean": -1.29, "tensor": [[-0.7, 0.09, 0.18], [-0.05, -2.0, 0], [0.17, -0.12, -1.17]]}, {"site": "F2", "mean": -1.24, "tensor": [[-1.62, -0.14, -0.73], [-0.08, -0.59, -0.11], [-0.66, -0.17, -1.52]]}, {"site": "F3", "mean": -1.24, "tensor": [[-2.05, 0.06, -0.72], [0.03, -0.6, 0.02], [-0.87, 0.03, -1.06]]}, {"site": "F4", "mean": -1.16, "tensor": [[-0.84, 0.2, 0.42], [0.18, -1.1, -0.19], [0.49, -0.22, -1.52]]}, {"site": "F5", "mean": -1.21, "tensor": [[-0.76, 0.43, 0.21], [0.5, -1.95, -0.63], [0.19, -0.47, -0.92]]}]}, "ground_state": {"method": "r²SCAN", "program": "dft", "energy_above_hull_meV_per_atom": 61, "magnetic_order": "none"}, "notes_on_the_results": {"notes": ["The remaining notes are on the crystal's structure and ground state.", "The crystal's relaxation began in space group P1 with 14 atoms in the primitive cell, and ended within 0.03 Å of the higher symmetry of space group Cc.", "Another structure of this formula, one from the Materials Project in space group Cmcm, lies 51 meV per atom below the crystal."]}, "run_times": {"this_property": ["HSE06 single point (14 atoms, 18 k-points): 41 s on 16 vCPUs (AMD EPYC).", "HSE06 DFPT permittivity and Born charges with their ground state (14 atoms, 18 k-points): 2.3 min on 16 vCPUs (AMD EPYC).", "Together these used 47 vCPU-minutes."]}}